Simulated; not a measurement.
{"formula": "Fe2AuAl", "space_group": "I4/mmm", "property": "Bader charges", "method": {"name": "r²SCAN, with Bader's analysis of the density", "program": "our DFT code", "known_error": "In our tests on over 100 crystals, our DFT code's and VASP's mean charges of an element differed by 0.01 e in the median, and by about 0.3 e at most, in perchlorates, where our DFT code's match a calculation with all the electrons."}, "notes": ["A Bader charge is not an oxidation state: in a salt it's usually smaller, and in an alloy it also counts how the atoms share the space.", "Our own script averages the atoms' charges, and gives any maximum of the density on a bond between two like atoms of a non-metal or metalloid to those atoms.", "Electrons between the atoms, as in an electride, count as an atom's unless the density has a maximum there.", "The values leave out spin–orbit coupling.", "The remaining notes are on the crystal's structure and ground state.", "r²SCAN puts the magnetic metals Cr, Fe and Co too low in energy beside many of their compounds, so one that has been made can seem unstable, most of all where that element is among its competing phases.", "r²SCAN can give a metal moments that are too large, or that the real one lacks, and can choose the wrong order."], "structure": {"cell": {"a": 3.666, "c": 8.233}, "sites": [["Fe", "4d", 0, 0.5, 0.25], ["Au", "2a", 0, 0, 0], ["Al", "2b", 0, 0, 0.5]], "relaxed_in": "r²SCAN", "starting_structure": "a calculated one from the Alexandria database"}, "values": {"mean_charges_e": {"Fe": 0.17, "Au": -1.94, "Al": 1.61}, "mean_basin_volumes_Å3": {"Fe": 12.5, "Au": 22.9, "Al": 7.4}}, "ground_state": {"method": "r²SCAN", "program": "our DFT code", "energy_above_hull_meV_per_atom": 54, "magnetic_order": "ferromagnetic"}, "run_times": {"this_property": ["Our DFT code, r²SCAN single point with Bader charges (4 atoms, 3,888 k-points, spin-polarised): 1.7 min on 4 vCPUs (Intel Xeon)."]}}